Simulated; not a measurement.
{"what": "The passage of one Na atom through monolayer 1T-PtSe₂ with one Se vacancy in the upper face.", "series": ["Metals through monolayer 1T-PtSe₂ with one Se vacancy in the upper face (the metal changes)", "Na through openings in monolayer 1T-PtSe₂ (the opening changes)", "Na through sheets with one chalcogen vacancy in the upper face (the sheet changes)"], "method": "Plane-wave PAW DFT in our DFT code, with a smooth cutoff about 570 eV, Gaussian smearing of 0.01 eV, a dipole correction and a search for lower electronic states at each minimum and top. Structures, and every value that names no other method, are from r²SCAN+rVV10 on Γ alone, at its own lattice constant. The values of HSE06+rVV10, rev-vdW-DF2, RPBE are single points at those structures, and not their own minima or saddles. HSE06's rVV10 has our DFT code's own fitted damping. RPBE has no dispersion. Each value under energies includes the change that r²SCAN+rVV10 gave on a Γ-centred 3×3 k-mesh. The periodic cell is neutral, with one guest, and the sheet free-standing, with no substrate, metal film or field. Energies are static, with no zero-point or thermal terms, and with collinear spin and no spin–orbit coupling.", "search": "The learned potential PET-MAD-S 1.6 proposed the structures: it dropped the atom on up to ten spots of each face (or of one, where they're alike) and put it at 16 random places in the sheet, all within 2.7 Å of the defect's middle, and relaxed 14 ways through, of which 3 had their minima relaxed in DFT. The minima and tops given here were then relaxed in r²SCAN+rVV10, with every atom free and the cell fixed, the tops by a climbing elastic band. The atom was also dropped into the widest channel in r²SCAN+rVV10 itself. The path is the lowest over all those hops, which may be joined through copies by symmetry. Hops that looked far lower than the highest weren't climbed. No path was tried on which the atom stays behind in place of one of the sheet's, so a lower route may exist.", "lab_check": "The barriers are unchecked, as we found no measured one for a metal's passage through a known opening. Against related measurements, mostly on supported sheets or bulk crystals, r²SCAN+rVV10 missed two of our marks. Taking a top under the free atom's energy plus 0.3 eV as passable, it gave 4 of 5 reported outcomes (3 of them inferred with DFT's help), but not the only one that was blocked, Au at bilayer silica. For K on graphene it gave a binding 46% (0.46 eV) stronger, and a height just over 7% lower, than those on graphite, against marks of 25% and 7%. It met our marks on 6 bond lengths in graphene's holes (1.2% off on average; 4 are EXAFS fits of N-doped carbon powders) and on adatoms' sites and magnetism (5 of 6 right, but not Co's site).", "known_errors": "The search can miss a lower path or minimum. A second one, with other random starts and twice the effort, moved 5 of 58 random cases' barriers by over 0.1 eV: one down by 0.4 eV (53%), and four up by 8 to 14%. Another learned potential led DFT to a barrier over 0.1 eV lower in 2 of 27 (by 4 to 5%), and to such a deeper minimum in 1 of 28 (by 7% of its binding). Cells about twice as large moved 10 barriers by 0.05 eV on average (1.5% of their mean, but 45% of the smallest), and their binding energies by up to 7%, though the cases that depend most on the k-mesh weren't among them. In 4 cases VASP, on the same structures, differed by up to 0.02 eV in the barrier (at most 8%) and up to 0.13 eV in the binding energy (29% of that one).", "definitions": "A minimum counts if the guest has pulled none of the sheet's atoms from its place and lies within 3.5 Å of the defect's axis, or else only where no other was found. A landing is the lowest such one that an atom dropped from that side relaxed into, which can lie within the sheet, or at which the proposed paths stopped at over 1.8 Å from the middle on that side, if the way from there has the same top. A barrier is the path's top over that landing, so it leaves out the energy to get away again afterwards. The binding energy is the free atom's and the empty sheet's, less that of the deepest minimum that counts, which needn't lie on the path. A height is over the sheet's middle plane, as that lies about the atom. The solid metal is bcc Na.", "empty_sheet": {"cell": "Pt16Se31", "unstrained_lattice_constant_A": 3.684, "faces_are_alike": false, "widest_straight_channel_radius_to_the_nuclei_A": 2.09, "cell_moment_muB": {"r²SCAN+rVV10": 0.0, "HSE06+rVV10": 0.0, "rev-vdW-DF2": 0.0, "RPBE": 0.0}, "highest_filled_and_lowest_empty_level_from_the_upper_vacuum_eV": {"r²SCAN+rVV10": [-5.75, -4.65], "HSE06+rVV10": [-5.93, -4.52]}, "about": "This is the lowest form that was found from starts near the plain cut. One whose atoms have hopped to other sites could be lower.", "largest_move_as_the_opening_relaxed_A": 0.09}, "free_atom_moment_muB": {"r²SCAN+rVV10": 1.0, "HSE06+rVV10": 1.0, "rev-vdW-DF2": 1.0, "RPBE": 1.0}, "energies": {"barrier_from_above_eV": {"r²SCAN+rVV10": 2.92, "HSE06+rVV10": 2.82, "rev-vdW-DF2": 2.83, "RPBE": 2.76}, "barrier_from_below_eV": {"r²SCAN+rVV10": 2.6, "HSE06+rVV10": 2.51, "rev-vdW-DF2": 2.45, "RPBE": 2.4}, "binding_energy_eV": {"r²SCAN+rVV10": 2.59, "HSE06+rVV10": 2.59, "rev-vdW-DF2": 2.26, "RPBE": 1.97}, "top_over_the_free_atom_eV": {"r²SCAN+rVV10": 0.34, "HSE06+rVV10": 0.23, "rev-vdW-DF2": 0.57, "RPBE": 0.78}, "deepest_minimum_over_the_solid_metal_eV": {"r²SCAN+rVV10": -1.45}, "top_over_the_solid_metal_eV": {"r²SCAN+rVV10": 1.47}, "deepest_minimum_over_an_adatom_on_the_perfect_sheet_eV": {"r²SCAN+rVV10": -0.88, "HSE06+rVV10": -0.98, "rev-vdW-DF2": -0.77, "RPBE": -0.75}, "top_over_an_adatom_on_the_perfect_sheet_eV": {"r²SCAN+rVV10": 2.05, "HSE06+rVV10": 1.84, "rev-vdW-DF2": 2.06, "RPBE": 2.01}}, "rates": {"about": "log₁₀ of the passages a second of an atom at the upper landing, by Arrhenius's law with an assumed, and not calculated, attempt frequency of 10¹³ per second. It leaves out getting away on the far side, and the atom's leaving by easier ways.", "at_100_C": {"r²SCAN+rVV10": -26.4, "HSE06+rVV10": -25.1, "rev-vdW-DF2": -25.2, "RPBE": -24.3, "spread_in_decades": 2.2}, "at_400_C": {"r²SCAN+rVV10": -8.9, "HSE06+rVV10": -8.1, "rev-vdW-DF2": -8.2, "RPBE": -7.7, "spread_in_decades": 1.2}}, "landing_from_above": {"height_A": 2.19, "nearest_neighbours_A": {"Pt": [2.99, 3.0, 3.18]}, "guest_hirshfeld_moment_muB": 0.01, "guest_bader_charge_e": 0.87, "largest_move_of_a_sheet_atom_A": 0.15, "cell_moment_muB": {"r²SCAN+rVV10": 1.0, "HSE06+rVV10": 1.0, "rev-vdW-DF2": 1.0, "RPBE": 1.0}, "highest_filled_and_lowest_empty_level_from_the_upper_vacuum_eV": {"r²SCAN+rVV10": [-4.69, -4.35], "HSE06+rVV10": [-5.0, -4.22]}}, "landing_from_below": {"height_A": -3.14, "nearest_neighbours_A": {"Se": [2.87, 2.87, 2.87], "Pt": [3.14]}, "guest_hirshfeld_moment_muB": 0.0, "guest_bader_charge_e": 0.89, "largest_move_of_a_sheet_atom_A": 0.28, "cell_moment_muB": {"r²SCAN+rVV10": 1.0, "HSE06+rVV10": 1.0, "rev-vdW-DF2": 1.0, "RPBE": 1.0}, "highest_filled_and_lowest_empty_level_from_the_upper_vacuum_eV": {"r²SCAN+rVV10": [-5.08, -4.71], "HSE06+rVV10": [-5.38, -4.64]}}, "top_of_the_path": {"nearest_neighbours_A": {"Se": [2.58, 2.58, 2.79], "Pt": [3.07]}, "guest_hirshfeld_moment_muB": 0.01, "guest_bader_charge_e": 0.83, "sheet_bonds_opened": ["Pt–Se from 2.47 to 4.27 Å", "Pt–Se from 2.47 to 4.28 Å"], "largest_move_of_a_sheet_atom_A": 1.36, "cell_moment_muB": {"r²SCAN+rVV10": 1.0, "HSE06+rVV10": 1.0, "rev-vdW-DF2": 1.0, "RPBE": 1.0}, "highest_filled_and_lowest_empty_level_from_the_upper_vacuum_eV": {"r²SCAN+rVV10": [-5.4, -5.15], "HSE06+rVV10": [-5.62, -5.04]}, "energy_of_bending_the_sheet_alone_eV": 3.65}, "path": {"about": "From above to below, in r²SCAN+rVV10, without the finer mesh. Energies count from the landing from above, and the images' include the smearing's entropy.", "steps": [{"minimum_eV": 0.0, "height_A": 2.19, "nearest_neighbours_A": {"Pt": [2.99, 3.0, 3.18]}}, {"hop": "climbed", "top_eV": 2.89, "images_height_A": [2.19, 1.89, 1.69, 0.65, -0.36, -1.85, -3.22, -3.26, -3.14], "images_eV": [0.0, 1.11, 2.52, 2.6, 2.74, 2.89, 2.64, 1.47, 0.3], "images_cell_moment_muB": [1.0, 1.0, 1.0, 1.0, 1.0, 1.0, 1.0, 1.0, 1.0]}, {"minimum_eV": 0.3, "height_A": -3.14, "nearest_neighbours_A": {"Se": [2.87, 2.87, 2.87], "Pt": [3.14]}}], "crosses_this_far_from_the_axis_A": 1.0, "higher_paths_tops_eV": [3.04]}, "structures": {"about": "Cartesian positions in Å, from r²SCAN+rVV10, of the guest and of 24 of the sheet's atoms about its way.", "cell": [[14.737, 0.0, 0.0], [-7.368, 12.763, 0.0], [0.0, 0.0, 17.0]], "empty": ["Pt -1.81 1.04 -0.08", "Se -1.84 -1.06 -1.37", "Se -1.80 3.12 1.31", "Se -3.71 2.14 -1.32", "Pt 0.00 -2.09 -0.08", "Se 1.81 -3.12 1.31", "Se 0.00 -4.29 -1.31", "Pt 1.81 1.04 -0.08", "Se 3.61 0.00 1.31", "Se 1.84 -1.06 -1.37", "Pt 0.00 4.24 -0.02", "Se 1.80 3.13 1.31", "Se 0.00 2.12 -1.37", "Se -1.85 5.31 -1.32", "Pt 3.67 -2.12 -0.02", "Se 3.67 -4.26 -1.32", "Pt 5.50 1.06 0.03", "Se 5.52 -1.05 -1.32", "Pt 3.67 4.24 0.03", "Se 3.71 2.14 -1.32", "Se 1.85 5.31 -1.32", "Se -3.61 0.00 1.31", "Pt -3.67 -2.12 -0.02", "Se -1.81 -3.12 1.31"], "landing_from_above": ["Na 0.01 0.19 2.15", "Pt -1.82 1.02 -0.08", "Se -1.84 -1.07 -1.37", "Se -1.81 3.11 1.30", "Se -3.81 2.20 -1.38", "Pt 0.00 -2.09 -0.07", "Se 1.82 -3.11 1.33", "Se 0.00 -4.29 -1.31", "Pt 1.82 1.02 -0.07", "Se 3.63 0.00 1.30", "Se 1.84 -1.07 -1.37", "Pt 0.00 4.23 -0.01", "Se 1.82 3.11 1.30", "Se 0.00 2.09 -1.36", "Se -1.85 5.30 -1.31", "Pt 3.68 -2.12 -0.02", "Se 3.68 -4.26 -1.31", "Pt 5.53 1.07 0.01", "Se 5.53 -1.05 -1.32", "Pt 3.68 4.24 0.03", "Se 3.82 2.21 -1.39", "Se 1.85 5.30 -1.31", "Se -3.63 0.00 1.30", "Pt -3.68 -2.12 -0.02", "Se -1.82 -3.11 1.32"], "landing_from_below": ["Na 1.92 1.11 -3.18", "Pt -1.86 1.03 -0.05", "Se -1.85 -1.07 -1.33", "Se -1.81 3.13 1.32", "Se -3.76 2.16 -1.33", "Pt -0.03 -2.12 -0.05", "Se 1.81 -3.13 1.33", "Se -0.01 -4.32 -1.32", "Pt 1.81 1.04 -0.05", "Se 3.63 0.03 1.28", "Se 1.80 -1.08 -1.32", "Pt 0.00 4.24 -0.01", "Se 1.84 3.13 1.28", "Se -0.03 2.10 -1.32", "Se -1.85 5.31 -1.31", "Pt 3.68 -2.12 -0.01", "Se 3.67 -4.26 -1.31", "Pt 5.54 1.07 -0.01", "Se 5.52 -1.06 -1.33", "Pt 3.69 4.26 -0.01", "Se 3.92 2.26 -1.47", "Se 1.84 5.31 -1.33", "Se -3.63 -0.01 1.33", "Pt -3.69 -2.13 0.00", "Se -1.82 -3.13 1.33"], "top_of_the_path": ["Na 1.21 0.70 -1.64", "Pt -1.91 1.14 -0.21", "Se -1.79 -1.03 -1.43", "Se -1.88 3.20 1.22", "Se -3.81 2.19 -1.43", "Pt 0.04 -2.23 -0.20", "Se 1.83 -3.22 1.22", "Se -0.01 -4.39 -1.43", "Pt 2.34 1.35 1.14", "Se 3.89 -0.38 1.49", "Se 1.93 -1.78 -1.74", "Pt -0.10 4.38 -0.09", "Se 1.62 3.56 1.49", "Se -0.58 2.56 -1.75", "Se -1.93 5.39 -1.42", "Pt 3.74 -2.28 -0.09", "Se 3.70 -4.36 -1.42", "Pt 5.56 0.99 0.14", "Se 5.57 -1.06 -1.30", "Pt 3.64 4.32 0.14", "Se 3.52 2.03 -0.80", "Se 1.86 5.35 -1.30", "Se -3.57 0.02 1.26", "Pt -3.63 -2.10 -0.06", "Se -1.76 -3.10 1.26"]}, "run_times": ["relaxation with r²SCAN+rVV10 in our DFT code (3 atoms): 9 s on 8 vCPUs (AMD EPYC).", "starting structures, relaxed by the learned potential PET-MAD-S 1.6 (47 atoms): 26 s on 4 vCPUs (AMD EPYC).", "r²SCAN+rVV10 relaxations in our DFT code, with searches for lower electronic states, 21 runs (47 to 48 atoms): 102 to 440 s each on 16 vCPUs (AMD EPYC).", "a search for resting places and paths, by the learned potential PET-MAD-S 1.6 (48 atoms): 543 s on 8 vCPUs (Intel Xeon).", "r²SCAN+rVV10 climbing elastic band in our DFT code, with a search for lower electronic states at its top, 4 runs (48 atoms): 1,063 to 2,750 s each on 16 vCPUs (AMD EPYC).", "single points in our DFT code, with searches for lower electronic states, by r²SCAN+rVV10, rev-vdW-DF2, RPBE, 5 runs (1 to 48 atoms): 69 to 1,757 s each on 16 vCPUs (AMD EPYC).", "HSE06+rVV10 single point in our DFT code, started from r²SCAN+rVV10's, with searches for lower electronic states, 5 runs (1 to 48 atoms): 11 to 59 s each on one H200.", "single points in our DFT code, with searches for lower electronic states, by r²SCAN+rVV10 (47 atoms): 246 s on 16 vCPUs (AMD EPYC).", "r²SCAN+rVV10 relaxation of the solid metal in our DFT code (1 atoms): 19 s on 8 vCPUs (AMD EPYC)."]}